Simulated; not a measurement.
{"formula": "Zr9W4Ni", "space_group": "P6_3/mmc", "property": "optical response and colour of a metal", "method": {"name": "r²SCAN", "program": "dft", "known_error": "In our tests on 21 metals, its reflectance near 633 nm missed the measured one by 4 percentage points in the median, but by 19 to 28 in copper, TiN and AuAl₂, and in an earlier test by 38 in VN."}, "notes": ["The spectrum is that of independent particles, without local fields or spin–orbit coupling. The free electrons' damping isn't calculated, but taken as 0.1 eV. The transitions between bands are smeared by 0.1 eV, and their lifetimes, which would smooth peaks and dips, are left out.", "A reflectance is a flat surface's at normal incidence, and the colour is that of its mirror reflection in daylight. They and ε are means over polarisations. The film is free-standing and has that mean ε, and the sunlight is AM1.5G. The sphere is far smaller than the wavelength, and a value for a range is a mean over photon energy.", "The lowest plasmon is taken as the first energy at which ε₁ rises through zero with an ε₂ under 2, or under 5 if that zero is sharp. The strongest peak of energy loss can lie far higher. Over 8 eV ε₁ often grazes zero, so the plasmon can be many eV wide, and another zero could have counted. Its energy hasn't been tested against measurement."], "values": {"unscreened_plasma_energy_of_free_electrons_eV": 1.93, "least_unscreened_plasma_energy_over_polarisations_eV": 1.87, "polarisation_of_plasmon_and_onset": "none, as they are those of the mean ε", "lowest_plasmon_eV": 18.63, "interband_onset_eV": null, "reflectance_percent": {"450 nm": 55, "550 nm": 57, "633 nm": 59, "650 nm": 61}, "permittivity_at_633_nm": {"ε1": -3.2, "ε2": 24}, "interband_ε2": {"0.5 eV": 114, "0.75 eV": 64, "1 eV": 48, "1.25 eV": 39, "1.5 eV": 35, "2 eV": 24, "3 eV": 18, "5 eV": 9.8}, "plasmonic_quality_−ε1/ε2_at_633_nm": 0.13, "colour_CIELAB": {"L*": 80, "a*": 1, "b*": 2, "C*": 2}, "sunlight_absorbed_by_an_opaque_piece_percent": 38, "daylight_through_a_10_nm_film_percent": 19, "width_of_hyperbolic_range_eV": 0.0, "absorption_of_a_small_sphere_in_water_um2_per_um3": {"400 to 700 nm": 13, "700 to 1350 nm": 3.9}, "mean_interband_ε2_from_800_to_2500_nm": 55}, "structure": {"cell": {"a": 8.802, "c": 8.48}, "sites": [["Zr", "6h", 0.5428, 0.0856, 0.25], ["Zr", "12k", 0.199, 0.398, 0.0587], ["W", "2a", 0, 0, 0], ["W", "6h", 0.89, 0.78, 0.25], ["Ni", "2c", "1/3", "2/3", 0.25]], "relaxed_in": "r²SCAN", "starting_structure": "a guess, made by putting other elements into another crystal's structure, and relaxing or resizing it with learned potentials"}, "ground_state": {"method": "r²SCAN", "program": "dft", "energy_above_hull_meV_per_atom": 23, "magnetic_order": "none"}, "notes_on_the_results": {"notes": ["The free electrons' plasma energy is 1.93 eV (1.9 across c and 2.0 along c). The mean ε₁ first rises through zero at 1.27 eV, but with an ε₂ of 38 that is too damped to count as a plasmon. The lowest zero that is sharp, or has little loss, is the plasmon at 18.63 eV.", "The mean ε₂ of the transitions between bands is already over 1 at 0.3 eV, the lowest energy that is looked at, so no onset is given. A clear window, in which it stays under 1 just above the plasmon, is looked for only where the plasmon lies under 5 eV.", "At 633 nm, by axis, ε is −5.2 + 24i across c and 0.61 + 25i along c. Depending on the polarisation, it reflects 61% across c and 57% along c, a contrast of 4 points.", "The absorption of a small sphere of it in water has no strong, clear peak between 0.5 and 5 eV, but rises to 54 μm² per μm³ by 5 eV. The sphere's plasmon needs ε₁ near −3.5 and a small ε₂.", "From 1.86 eV to 2.85 eV, ε₁ is negative for one polarisation and positive for another, and that is the widest of several such stretches. But to count as hyperbolic it has to be larger in size than ε₂ in both, and no such range is 0.05 eV wide. Within that stretch it comes nearest at 2.52 eV, where ε is −3.8 + 19i across c and 4.5 + 22i along c."]}, "run_times": {"this_property": ["r²SCAN single point with independent-particle optics (28 atoms, 5×5×5 k-mesh, 486 bands, k·p interpolation between the k-points): 3.1 min on 16 vCPUs (Intel Xeon)."]}}